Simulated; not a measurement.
{"formula": "HfZrPtCu", "space_group": "Amm2", "property": "relaxed structure and formation energy", "method": {"name": "r²SCAN", "program": "dft", "known_error": "On alloys and other crystals with few anions or none in our tests, it missed measured formation enthalpies by 0.05 eV per atom and volumes by 1.5% on average. Its competing phases and elements may have used any of our builds. Put on one zero, their energies agreed within 0.13 meV per atom in nine of ten, but about one magnetic run in fifty ended in another state."}, "notes": ["A learned potential took the relaxation's first steps, and DFT finished it. No distortion of lower symmetry was looked for, except any that an order of spins or orbitals brings, so the crystal may be unstable against one.", "The values with spin–orbit coupling rest on a further run, with no atom moved and the spins started along c. All the others leave it out.", "The hull is built from a list of measured and predicted phases of these elements, in the same method. Most of those were relaxed by a learned potential and then loosely by DFT, which in a few left the potential's cell as it was.", "In our tests the cohesive energies of 22 transition metals missed by 0.4 eV per atom on average, and a compound carries its elements' errors in proportion.", "The states at the Fermi level are averaged over about 0.1 eV.", "The formation energy is relative to hcp Hf, ω-Zr (lower in r²SCAN than its usual form), fcc Pt and fcc Cu.", "Our list of phases has no other structure of this formula, so none was compared."], "caution": "Some of these results are doubtful; see the notes after them.", "structure": {"cell": {"a": 4.206, "b": 3.381, "c": 10.22}, "sites": [["Hf", "2a", 0, 0, 0], ["Zr", "2b", 0.5, 0, 0.2852], ["Pt", "2b", 0.5, 0, 0.5593], ["Cu", "2a", 0, 0, 0.7264]], "relaxed_in": "r²SCAN", "before_relaxation": {"source": "a calculated one from the Alexandria database", "space_group": "Amm2", "cell": {"a": 4.255, "b": 3.369, "c": 10.287}, "sites": [["Hf", "2a", 0, 0, 0], ["Zr", "2b", 0.5, 0, 0.2883], ["Pt", "2b", 0.5, 0, 0.5615], ["Cu", "2a", 0, 0, 0.7268]]}}, "values": {"formation_energy_eV_per_atom": -0.672, "energy_above_hull_meV_per_atom": 23, "cohesive_energy_eV_per_atom": 6.08, "band_gap_eV": 0.0, "states_at_fermi_level_per_eV_per_atom": 0.7, "unenhanced_sommerfeld_coefficient_mJ_per_K2_per_mol_of_atoms": 1.65, "density_g_per_cm3": 12.07, "volume_Å3_per_atom": 18.17, "magnetic_order": "ferromagnetic", "kind_of_order_is_decided_in_this_method": false, "net_moment_μB_per_formula_unit": 0.29, "formation_energy_with_spin_orbit_eV_per_atom": -0.675, "band_gap_with_spin_orbit_eV": 0.0, "states_at_fermi_level_with_spin_orbit_per_eV_per_atom": 0.7, "dimensions_of_bonding": 3, "is_polar": true, "nearest_neighbours_Å": {"Pt–Cu": 2.71, "Zr–Cu": 2.76, "Hf–Pt": 2.77}, "neighbours": {"Hf": "4 Pt at 2.77 Å, 3 Cu (1 at 2.80 and 2 at 2.87 Å), 2 Hf at 3.38 Å and 4 Zr at 3.48 Å", "Zr": "4 Cu at 2.76 Å, 3 Pt (1 at 2.80 and 2 at 2.86 Å), 2 Zr at 3.38 Å and 4 Hf at 3.48 Å", "Pt": "2 Cu at 2.71 Å, 4 Hf at 2.77 Å and 3 Zr (1 at 2.80 and 2 at 2.86 Å)", "Cu": "2 Pt at 2.71 Å, 4 Zr at 2.76 Å and 3 Hf (1 at 2.80 and 2 at 2.87 Å)"}, "shortest_distances_of_other_pairs_Å": {"Pt–Pt": 3.38, "Cu–Cu": 3.38}, "lowest_mixture_of_other_formulas": [{"formula": "Zr7Cu10", "space_group": "Cmce", "share_of_atoms": 0.425, "formation_energy_eV_per_atom": -0.183, "structure_is_from": "the Materials Project"}, {"formula": "HfPt", "space_group": "Cmcm", "share_of_atoms": 0.35, "formation_energy_eV_per_atom": -1.221, "structure_is_from": "the Materials Project"}, {"formula": "HfZrPt", "space_group": "Pnma", "share_of_atoms": 0.225, "formation_energy_eV_per_atom": -0.842, "structure_is_by_analogy": true}], "energy_above_that_mixture_meV_per_atom": 23}, "notes_on_the_results": {"notes": ["The magnetic order is undecided, since the lowest states are too close to rank with confidence. DFT often gives a metal weak moments that the real one lacks, so this one's may not be real."]}, "run_times": {"relaxation_and_ground_state": ["The learned potential PET-MAD, first guess at the structure, which DFT may not use (4 atoms): 13 s on 4 vCPUs (AMD EPYC).", "r²SCAN single point, 10 runs: from 8 s (4 atoms, 480 k-points, light settings) to 1.8 min (8 atoms, 288 k-points, spin-polarised, light settings) on 4 vCPUs (AMD EPYC), summing to 6.4 min.", "r²SCAN single point (8 atoms, 270 k-points, spin-polarised, light settings): 33 s on 16 vCPUs (AMD EPYC).", "r²SCAN relaxation, 3 runs (4 atoms): from 15 s (540 k-points, spin-polarised, 6 steps) to 59 s (3,000 k-points, spin-polarised, 5 steps) on 16 vCPUs (AMD EPYC), summing to 1.7 min.", "r²SCAN single point with band energies (4 atoms, 3,000 k-points, bands at 490 k-points, spin-polarised): 49 s on 16 vCPUs (AMD EPYC).", "r²SCAN single point with density of states (4 atoms, 1,944 k-points, spin-polarised): 28 s on 16 vCPUs (AMD EPYC).", "r²SCAN+SOC single point with density of states (4 atoms, 1,944 k-points): 51 s on 16 vCPUs (AMD EPYC).", "Together these used 97 vCPU-minutes."]}}